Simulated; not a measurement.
{"step": "Ir(acac)3* → Ir(CH3C(O)CC(CH3)O)(acac)2* + H*", "covered_by": "B*, 37 in the cell, or 23.0 a nm²", "abbreviations": {"acac": "acetylacetonate, C5H7O2"}, "face": "Ir(111)", "about": "Part of a network of reactions for the thermal atomic layer deposition of Ir on itself. The slab was cut from the crystal at rev-vdW-DF2's lattice (a = 3.859 Å), and is 11.1 Å thick, with its lowest 67% of atoms held. In rev-vdW-DF2's tests of this slab with Cl, CO and an adatom, a finer k-mesh than the energies' moved an energy of adsorption by up to 0.02 eV (1.0%), a wider cell (where the site was the same) by 0.05 eV (2.3%), and more held layers by 0.06 eV (2.9%), where the percentages are of those energies' mean size.", "method": "Plane-wave PAW DFT in our DFT code. rev-vdW-DF2 made the structures and vibrations, from starts that learned potentials proposed, and r²SCAN+rVV10, optB88-vdW and RPBE are single points on those structures. optB88-vdW is close kin to rev-vdW-DF2, so their agreement shows little. RPBE has no dispersion, so it binds large fragments too weakly, to the slab and to each other. A star marks what is adsorbed. Energies are electronic, with no zero-point energy unless they say so. PET-MAD ran with D3 dispersion. The slab is Ir150, with its lowest 100 atoms held, in a cell of 1.61 nm² by 35 Å, with a dipole correction. Its k-mesh is 2×2 shifted for structures and 3×3 shifted for energies, which are extrapolated from a Gaussian smearing of 0.2 eV. Each energy had a search for lower electronic states. rev-vdW-DF2's also tested for a magnet, and the other methods have spin only where it found one. In a bond or a structure the slab's atoms are marked (s) and the layer's (l), and z is from the slab's highest atom under the layer alone. Atoms count as bonded within 1.22 times the sum of their covalent radii plus 0.1 Å, and hollows of different stacking aren't told apart. Wavenumbers are with the slab held still, so by the reduced mass the stretch of a bond to one of its atoms is too low, by up to about half where that atom is much the lighter. The layer is held still too, so the stretch of a heavy atom's bond to one of its light atoms can be several times too low. The layer serves as the surface. Its atoms stay near their places in the lowest arrangement found in which all touch the slab, and none of the slab's moves by over about 1.8 Å. Each energy is taken against that layer alone. Whatever the equation names is added to the whole layer. Whether such a layer would form, or last at a process's temperature, isn't tested here. Each reactant and product is at its lowest found, in a cell of its own with the whole layer. But Ir(acac)3* was sought by landing the free molecule, so a lower form may lie behind a barrier. A path may pass through such a form, and the values still count from the given one.", "the_layer_alone_in_rev-vdW-DF2": {"copies_by_their_bonds": {"B to 2 Ir": 13, "B to 3 Ir": 13, "B to 1 Ir": 10, "no bond to the slab": 1}, "contacts_of_bonding_length_between_copies": {"B–B": 57}}, "search": "The learned potential PET-MAD began 18 scans and 40 guesses with the bonds half made, and refined the lowest. DFT tried 2 of its lowest paths, and a lower one may exist. Moves between sites are taken to be faster than the step.", "known_errors": ["Against 15 barriers of small molecules on Ru, Rh, Ir and NiAl, derived from measurements (three are those of functionals that match molecular beams, one of them RPBE), the mean absolute error was 0.41 eV (46% of the mean size) in rev-vdW-DF2, 0.50 (55%) in r²SCAN+rVV10, 0.35 (39%) in optB88-vdW and 0.16 (18%) in RPBE. On average rev-vdW-DF2 put the 7 from the gas 0.56 eV (77%) too low, the 5 splittings on the surface 0.29 eV (31%) too low and the 3 recombinations 0.28 eV (22%) too high. In rev-vdW-DF2, 29 differences between them of over 0.2 eV (0.87 on average) were 58% off, and 86% had the right sign. So rev-vdW-DF2 missed our pass mark (0.2 eV and 25%, with differences under 50% off and 85% right in sign). RPBE met it. Trends between faces are barely tested. No measured case had a halogen, a precursor or a large ligand, or was on Mo or a silicide.", "In all 26 whole reactions that were checked against tabulated enthalpies (of metal halides, carbonyls and RuO₄), all four methods put the way from the gaseous precursor to the film too far uphill, by a mean 1.6 to 1.9 eV a molecule (47% to 57% of the mean size). Their spread doesn't show this error, and how it's shared among the steps is unknown.", "That check is of clean faces. Among spectators only two values were checked, water's binding among O on Ru and CO's barrier to burning among O on Rh (with 0.44 of a layer, against the measured 0.5), and the mean absolute error was 0.18 eV (20% of the mean size) in rev-vdW-DF2, 0.33 (37%) in r²SCAN+rVV10, 0.18 (21%) in optB88-vdW and 0.27 (30%) in RPBE. These are too few for a pass.", "A lower arrangement may exist. A fragment that is no step's reactant has seldom had such a start.", "Of 161 random states and tops on covered faces, a search twice as long from another seed found one lower by over 0.1 eV for 29 (18%), by 1.12 eV at most, and only a higher one for 25. It found one for 1 of the 2 that had none.", "In 14 random cases with no spin in the narrower cells, VASP's r²SCAN+rVV10 gave the saddles' heights over their two ends within 0.008 eV of this program's on average (1.0% of their mean size), and 0.04 eV at worst."], "outcome": "The top is a saddle that was converged on DFT's forces, with a negative curvature along its mode. DFT relaxations from its two sides gave the structures before and after it. Those could stop at 0.05 eV/Å, so either may be a shelf and no true minimum.", "top_above_the_reactants_eV": {"covered": {"rev-vdW-DF2": 1.57, "r²SCAN+rVV10": 1.61, "optB88-vdW": 1.62, "RPBE": 2.55, "range": "0.98 eV, 53% of their mean size (0.05 eV without RPBE)"}, "clean": {"rev-vdW-DF2": 0.5, "r²SCAN+rVV10": 0.5, "optB88-vdW": 0.57, "RPBE": 0.55}}, "top_above_the_free_molecule_eV": {"covered": {"rev-vdW-DF2": -0.43, "r²SCAN+rVV10": -0.62, "optB88-vdW": -0.52, "RPBE": 2.32, "range": "2.94 eV, 302% of their mean size (0.19 eV without RPBE)", "signs": "differ, but only by RPBE's"}, "clean": {"rev-vdW-DF2": -1.72, "r²SCAN+rVV10": -2.56, "optB88-vdW": -1.65, "RPBE": 2.08}}, "rise_of_the_top_from_the_clean_face_eV": {"rev-vdW-DF2": 1.29, "r²SCAN+rVV10": 1.94, "optB88-vdW": 1.13, "RPBE": 0.24, "range": "1.70 eV, 148% of their mean size (0.81 eV without RPBE)", "signs": "agree"}, "rates": {"about": "By transition-state theory, at kT/h over the highest in free energy of the top and the two sides, with no tunnelling, diffusion or count of equivalent paths. Where two fragments meet, a constant is per site, and is to be multiplied by both coverages. The adsorbate's atoms vibrate harmonically on a rigid slab, with imaginary modes and those under 50 cm⁻¹ raised to that, which understates the entropy of what is loosely bound. They leave out the layer's own vibrations and the entropy of its arrangements. The products apart have no energy here, so no rise to them is counted.", "°C": [200, 300, 400], "forward": {"rev-vdW-DF2_zero_point_change_to_the_top_eV": -0.19, "rev-vdW-DF2_prefactor_over_the_top_at_300_°C_per_s": "3.9e+11", "log10_rate_constant_per_s": {"rev-vdW-DF2": [-3.1, -0.5, 1.3], "r²SCAN+rVV10": [-3.5, -0.8, 1.1], "optB88-vdW": [-3.7, -1.0, 0.9], "RPBE": [-13.6, -9.2, -6.0], "range": [10.5, 8.7, 7.3], "range_without_RPBE": [0.6, 0.5, 0.4]}}, "from_the_gas": {"about": "Of an ideal gas that is trapped at every collision, and then either leaves or takes this step, on 15 sites a nm².", "collisions_per_site_and_s_at_10_Pa": [3600.0, 3300.0, 3100.0], "log10_chance_per_collision": {"rev-vdW-DF2": [-2.6, -3.6, -4.2], "r²SCAN+rVV10": [-0.7, -1.9, -2.7], "optB88-vdW": [-1.7, -2.8, -3.5], "RPBE": [-31.9, -27.7, -24.8], "range": [31.2, 25.8, 22.1], "range_without_RPBE": [1.9, 1.7, 1.5]}}}, "in_rev-vdW-DF2": {"apart": {"Ir(acac)3*": "C to 1 B"}, "along_the_path": {"before": {"eV_against_the_top_on_the_structures_mesh": -1.1, "parting_C36–H37_Å": 1.1, "bonded": "O to 1 B; C to 1 B"}, "top": {"eV_against_the_top_on_the_structures_mesh": 0.0, "parting_C36–H37_Å": 1.63, "bonded": "O to 1 B; C to 1 B; H to 1 B"}, "after": {"eV_against_the_top_on_the_structures_mesh": -0.68, "parting_C36–H37_Å": 2.96, "bonded": "O to 1 B; C to 1 B; H to 2 B"}}, "at_the_top": {"bonds_to_the_slab_Å": {"O29–B(l)": [1.54], "C36–B(l)": [1.6], "H37–B(l)": [1.44]}, "own_bonds_Å": {"C2–C6": 1.5, "Ir1–O7": 2.0, "C6–O7": 1.28, "C6–C8": 1.41, "C8–C10": 1.4, "C10–C11": 1.5, "Ir1–O15": 1.98, "C10–O15": 1.3, "C16–C20": 1.5, "Ir1–O21": 2.0, "C20–O21": 1.27, "C20–C22": 1.41, "C22–C24": 1.38, "C24–C25": 1.48, "Ir1–O29": 2.17, "C24–O29": 1.36, "C30–C34": 1.48, "Ir1–O35": 2.03, "C34–O35": 1.27, "C34–C36": 1.47, "C36–C38": 1.42, "C38–C39": 1.5, "Ir1–O43": 2.07, "C38–O43": 1.29}, "bader_charge_e": -0.45, "bader_charges_e": {"Ir1": 1.53, "C2": 0.01, "C6": 0.73, "O7": -1.04, "C8": -0.04, "C10": 0.69, "C11": 0.03, "O15": -1.02, "C16": 0.02, "C20": 0.77, "O21": -1.04, "C22": -0.01, "C24": 0.55, "C25": -0.0, "O29": -1.23, "C30": -0.0, "C34": 0.78, "O35": -1.06, "C36": -0.59, "C38": 0.72, "C39": 0.02, "O43": -1.06}, "work_function_eV": {"the_layer_alone": 5.33, "with_it": 3.51}, "wavenumbers_cm-1": "1112i 28 32 38 47 56 62 71 73 80 83 93 101 110 128 147 154 157 166 174 182 194 220 229 241 256 262 265 273 277 287 299 305 319 334 339 408 423 433 457 477 494 503 519 522 536 612 623 646 658 664 670 678 699 709 779 791 882 905 921 923 942 946 956 972 990 995 998 1001 1006 1008 1013 1015 1017 1023 1030 1144 1180 1189 1230 1262 1265 1307 1329 1333 1342 1345 1347 1351 1352 1368 1375 1393 1395 1399 1406 1408 1412 1420 1422 1425 1427 1431 1448 1481 1509 1521 1532 1577 2850 2917 2939 2940 2941 2951 2953 2990 2995 3006 3013 3013 3036 3043 3045 3054 3057 3060 3101 3108", "structure_Å": "Ir1 0.00 0.00 5.33; C2 0.63 4.20 5.08; H3 1.43 4.43 5.80; H4 1.08 4.15 4.08; H5 -0.10 5.02 5.11; C6 0.01 2.89 5.44; O7 0.64 1.86 4.99; C8 -1.15 2.84 6.23; H9 -1.59 3.81 6.49; C10 -1.80 1.72 6.75; C11 -3.04 1.87 7.58; H12 -3.20 2.91 7.88; H13 -2.98 1.23 8.46; H14 -3.91 1.54 6.99; O15 -1.46 0.48 6.58; C16 2.98 -0.50 8.37; H17 3.82 0.20 8.29; H18 3.39 -1.47 8.68; H19 2.29 -0.13 9.13; C20 2.28 -0.61 7.04; O21 1.16 -0.02 6.96; C22 2.88 -1.36 6.01; H23 3.72 -1.98 6.31; C24 2.58 -1.44 4.66; C25 3.33 -2.39 3.82; H26 2.66 -2.92 3.13; H27 4.11 -1.89 3.21; H28 3.84 -3.13 4.45; O29 1.63 -0.67 4.06; C30 -3.69 -0.50 3.50; H31 -4.19 -1.06 4.31; H32 -3.94 0.57 3.57; H33 -4.07 -0.91 2.55; C34 -2.23 -0.72 3.67; O35 -1.53 0.27 4.03; C36 -1.67 -2.07 3.48; H37 -2.77 -2.90 2.60; C38 -0.93 -2.66 4.54; C39 -0.62 -4.12 4.53; H40 0.47 -4.28 4.42; H41 -1.14 -4.65 3.72; H42 -0.92 -4.55 5.50; O43 -0.49 -1.99 5.56; B(l) 1.70 -0.39 2.55; B(l) -0.91 -1.99 2.07; B(l) -2.92 -3.11 1.18"}}, "notes": ["Ir(acac)3* is taken as it lands from the gas, with no full bond from its Ir to the slab. A form with one may be much lower, and may be the one in which it lands on another face."], "run_times": ["a search for a fragment's layers with the learned potential PET-MAD (188 atoms): 7,810 s on 16 vCPUs (Intel Xeon).", "anneals by molecular dynamics, and relaxations with a learned potential, and not DFT (187 atoms): 65 s on one shared H100.", "relaxations with a learned potential, and not DFT (187 atoms): 2 s on one shared H100.", "rev-vdW-DF2 relaxation of a slab in our DFT code, 5 runs (187 atoms): 374 to 954 s each on 16 vCPUs (AMD EPYC, Intel Xeon).", "a run of our DFT code that needed more memory, 2 runs (187 atoms): 269 to 1,007 s each on 16 vCPUs (AMD EPYC, Intel Xeon).", "rev-vdW-DF2 single point on a slab in our DFT code, with a search for lower electronic states, 2 runs (187 to 230 atoms): 2,586 to 6,978 s each on 32 vCPUs (Intel Xeon).", "a search for a fragment's poses with the learned potential PET-MAD (230 atoms): 5,298 s on 16 vCPUs (Intel Xeon).", "a search for a step's saddles with the learned potential PET-MAD (230 atoms): 6,509 s on 16 vCPUs (Intel Xeon).", "rev-vdW-DF2 search for a saddle and its ends in our DFT code, with the learned potential PET-MAD choosing the steps (230 atoms): 2,683 s on 32 vCPUs (AMD EPYC).", "a run of our DFT code that needed more memory (187 atoms): 1,095 s on 32 vCPUs (AMD EPYC).", "rev-vdW-DF2 single point on a slab in our DFT code, with a search for lower electronic states (187 atoms): 1,172 s on 60 vCPUs (AMD EPYC).", "r²SCAN+rVV10 single point on a slab in our DFT code, with a search for lower electronic states (187 atoms): 5,105 s on 16 vCPUs (Intel Xeon).", "optB88-vdW single point on a slab in our DFT code, with a search for lower electronic states (187 atoms): 277 s on 16 vCPUs (AMD EPYC).", "RPBE single point on a slab in our DFT code, with a search for lower electronic states (187 atoms): 345 s on 16 vCPUs (AMD EPYC).", "rev-vdW-DF2 single point on a slab in our DFT code, with a search for lower electronic states (187 atoms): 758 s on 16 vCPUs (Intel Xeon).", "r²SCAN+rVV10 single point on a slab in our DFT code, with a search for lower electronic states (230 atoms): 491 s on 32 vCPUs (AMD EPYC).", "optB88-vdW single point on a slab in our DFT code, with a search for lower electronic states (230 atoms): 964 s on 32 vCPUs (Intel Xeon).", "RPBE single point on a slab in our DFT code, with a search for lower electronic states (230 atoms): 130 s on 32 vCPUs (AMD EPYC).", "rev-vdW-DF2 force constants of an adsorbate by finite differences in our DFT code, 8 runs (230 atoms): 2,922 to 6,308 s each on 16 vCPUs (AMD EPYC, Intel Xeon)."]}